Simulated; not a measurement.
{"formula": "AgMgO2", "space_group": "Cmmm", "property": "surface energy and work function", "of": {"face": "(1 3 0)", "termination": "half a plane of AgMg, with O at 0.46 Å beneath it as cut"}, "method": {"name": "r²SCAN on a slab", "program": "dft", "known_error": "In our r²SCAN tests, work functions were 0.2 eV too low on average and up to 0.7 (37 faces of 16 crystals), and five elements' mean surface energies within 21% of measurement; compounds' are untested."}, "notes": ["The surface stress is rough: in our test on one face of a metal, it went from 0.8 to 1.9 N/m with the mesh and the thickness.", "The cut leaves half of one plane on each side, and a face that ends in a whole plane can have very different values.", "The cut breaks 16.5 Mg–O (2.05 to 2.16 Å), 6.6 Ag–Ag (2.78 to 2.99 Å) and 3.3 Ag–O (2.13 Å) bonds per nm², for the two new faces together.", "The slab is bare and stoichiometric. A learned potential (PET-OMat) chose its cut and starting positions, from which r²SCAN relaxed it. A reconstruction may have been missed, and no other thickness was tried."], "caution": "Some of these results are doubtful; see the notes after them.", "values": {"surface_energy_J_per_m2": 1.19, "work_function_eV": 4.58, "tensile_surface_stress_averaged_over_directions_N_per_m": 1.1, "outer_atoms_move_out_from_slab_middle_A": {"Mg": -0.67, "Ag": -0.35}}, "structure": {"cell": {"a": 5.563, "b": 11.341, "c": 2.995}, "sites": [["Ag", "2a", 0, 0, 0], ["Ag", "2b", 0.5, 0, 0], ["Mg", "4f", 0.25, 0.25, 0.5], ["O", "4i", 0, 0.1879, 0], ["O", "4j", 0, 0.383, 0.5]], "relaxed_in": "r²SCAN", "starting_structure": "a calculated one from the Alexandria database", "slab": {"atoms": 64, "thickness_A": 12.5, "surface_cell": {"a": 5.99, "b": 10.09, "gamma": 90.0}}}, "ground_state": {"method": "r²SCAN", "program": "dft", "energy_above_hull_meV_per_atom": 75, "magnetic_order": "none"}, "notes_on_the_results": {"notes": ["Relaxing forms new Ag–O bonds of 2.34 Å in place of severed ones.", "It moves Ag atoms by up to 1.5 Å, so the values are of a face that has rearranged, and may no longer end as it was cut.", "The slab has a gap of 0.19 eV, at whose middle the Fermi level is taken.", "The remaining notes are on the crystal's structure and ground state.", "The ground state's bands, in r²SCAN, touch or overlap only slightly, and that functional can close a real gap."]}, "run_times": {"this_property": ["The learned potential PET-OMat, first guess at the structure, which DFT may not use (8 atoms): 15 s on 4 vCPUs (Intel Xeon).", "The learned potential PET-OMat, screening and relaxations of candidate slabs, 3 runs (at most 112 atoms): from 98 s (1 face) to 8.6 min (13 faces) on 16 vCPUs (AMD EPYC), summing to 13 min.", "r²SCAN relaxation in a fixed cell, 3 runs (cell with vacuum): from 55 s (24 atoms, 91 k-points, 7 steps) to 62 s (24 atoms, 78 k-points, 6 steps) on 16 vCPUs, summing to 2.9 min.", "r²SCAN single point, 6 runs: from 9 s (8 atoms, 2,223 k-points) to 75 s (64 atoms, 60 k-points, cell with vacuum) on 16 vCPUs, summing to 3.8 min.", "r²SCAN single point with band energies (64 atoms, 60 k-points, bands at 18 k-points, cell with vacuum): 1.8 min on 16 vCPUs (AMD EPYC).", "Together these used 5.7 vCPU-hours.", "These runs were for 3 cuts of its faces together."]}}